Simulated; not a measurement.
{"formula": "Cs3Y(PO4)2", "space_group": "P2_1", "property": "point defect", "of": {"defect": "V on Y's site", "site": ["Y", "2a", 0.1587, 0.1453, 0.6628]}, "method": {"name": "r²SCAN supercell at one k-point, searched from several starting structures in PBEsol, relaxed in VASP, given its energies by single points in our DFT code, corrected for its size, and set against HSE06's band edges", "program": "VASP 6.6.1 for the supercells' structures, with our DFT code for their energies, our DFT code for the band edges and the permittivity, and pydefect 0.10.1 for the correction", "known_error": "Twenty-nine levels of Ti to Cu, nearly all in tetrahedral semiconductors, were 0.2 eV from measured ones on average, but both in gaps of over 3.5 eV were 0.8 too high; formation energies were 0.5 eV off for Schottky and Frenkel pairs, nearly all in halides, and a like calculation of neutral oxygen vacancies was 0.8 eV off. All those tests but the oxygen vacancies' had VASP's energies for the supercells, and not our DFT code's. The cells weren't relaxed again in our DFT code, which would usually change the energies only slightly. A capture's relaxation and emission peak are more sensitive to that."}, "notes": ["Where V has a partly filled d or f shell, its levels are less sure, since r²SCAN misplaces such a shell.", "The remaining notes are on the crystal's structure and ground state.", "The gap in r²SCAN is typically 20 to 30% too narrow, by our tests."], "caution": "Some of these results are doubtful; see the notes after them.", "structure": {"cell": {"a": 10.253, "b": 10.378, "c": 10.591, "beta": 107.64}, "sites": [["Cs", "2a", 0.0099, 0, 0.2952], ["Cs", "2a", 0.0315, 0.35, 0.1659], ["Cs", "2a", 0.2728, 0.0624, 0.0662], ["Cs", "2a", 0.2811, 0.4776, 0.5184], ["Cs", "2a", 0.332, 0.5965, 0.9572], ["Cs", "2a", 0.4768, 0.8974, 0.7207], ["Y", "2a", 0.1587, 0.1453, 0.6628], ["Y", "2a", 0.3428, 0.79, 0.3361], ["P", "2a", 0.0978, 0.6704, 0.1491], ["P", "2a", 0.1334, 0.7984, 0.5762], ["P", "2a", 0.3627, 0.1351, 0.4261], ["P", "2a", 0.3991, 0.2735, 0.8464], ["O", "2a", 0.0119, 0.2486, 0.4992], ["O", "2a", 0.0228, 0.1529, 0.7928], ["O", "2a", 0.0565, 0.616, 0.0089], ["O", "2a", 0.1149, 0.9369, 0.6248], ["O", "2a", 0.1422, 0.8146, 0.1547], ["O", "2a", 0.201, 0.7119, 0.6939], ["O", "2a", 0.2185, 0.8039, 0.4783], ["O", "2a", 0.2282, 0.6024, 0.2411], ["O", "2a", 0.2672, 0.3391, 0.7559], ["O", "2a", 0.2795, 0.1238, 0.5238], ["O", "2a", 0.2908, 0.2207, 0.3088], ["O", "2a", 0.3634, 0.1266, 0.8314], ["O", "2a", 0.3854, 0.9982, 0.3764], ["O", "2a", 0.434, 0.3152, 0.9904], ["O", "2a", 0.4785, 0.8002, 0.2072], ["O", "2a", 0.4942, 0.6908, 0.4988]], "relaxed_in": "r²SCAN", "starting_structure": "a measured one from the Crystallography Open Database"}, "values": {"host_band_gap_eV": 6.26, "stable_charges": [2, 1, 0, -1], "transition_levels": [{"charges": "+2/+1", "above_valence_band_eV": 1.51, "below_conduction_band_eV": 4.74}, {"charges": "+1/0", "above_valence_band_eV": 2.62, "below_conduction_band_eV": 3.64}, {"charges": "0/-1", "above_valence_band_eV": 4.25, "below_conduction_band_eV": 2.01}], "formation_energy_with_fermi_level_at_valence_band_top_eV": {"+2": -4.13, "+1": -2.62, "0": 0.0, "-1": 4.25, "-2": 10.84}, "formation_energy_with_fermi_level_in_mid_gap_eV": 0.0, "growth_for_these_energies": {"favours_the_defect": "most", "chemical_potentials_from_elements_at_0_K_eV": {"V": -1.71, "Y": -6.09}, "in_equilibrium_with": ["solid V₂O₃ from the Materials Project", "solid Cs₅P₃O₁₀ (structure by analogy)", "solid CsVP₂O₇ from the Materials Project"]}, "unpaired_electrons": {"+2": 0, "+1": 1, "0": 2, "-1": 3}, "capture_of_a_carrier": {"charge_before": 1, "captures": "electron", "zero_phonon_line_eV": 3.64, "relaxation_energy_eV": 1.17, "mean_phonon_energy_meV": 94, "huang_rhys_factor": null, "classical_barrier_to_nonradiative_capture_eV": 1.31, "emission_peak_if_radiative_eV": 2.47, "emission_width_at_300_K_eV": 0.8}}, "ground_state": {"method": "r²SCAN", "program": "our DFT code", "energy_above_hull_meV_per_atom": 0, "magnetic_order": "none"}, "notes_on_the_results": {"notes": ["Charges from +2 to −2 were calculated, in a supercell of 56 atoms whose images lie 10.3 Å apart. There, at one mean-value k-point, away from Γ, VASP relaxed 28 defect structures with PBEsol, and then, with r²SCAN, the best at each charge that the defect held. A relaxation stops, often at its first step in the second functional, once it is predicted to gain under 4 meV more in the first or 8 meV in the second, and that gain is counted. One that runs out of steps may have up to 50 meV left. The size correction (after Kumagai and Oba) uses a static permittivity of 7.4 to 8.8 by axis. Of two sites it is on the one that is lowest at a charge of +2, by 0.11 eV in PBEsol. Its other charges were started only there, and on another site its levels may differ.", "Aligned by the mean electrostatic potential, HSE06's valence-band top lies 0.81 eV below r²SCAN's, and its conduction-band bottom 0.16 eV above r²SCAN's, whose gap is 5.28 eV with the supercell's settings. Unless it is said below, a deep level stays put while those edges move, so its depth changes by that edge's shift.", "The formation energies and levels are from single points in our DFT code with r²SCAN, at the same k-point, on the structures that VASP relaxed: the perfect cell's and the defect's at charges of +2, +1, 0, −1 and −2. The elements' energies are our DFT code's too, as the chemical potentials are. The structures, the spins, the orbitals that decide which states count and the relaxation that follows a capture are VASP's. So are r²SCAN's own gap and band edges above, and the energy by which the perfect crystal traps a carrier, which therefore compares only roughly with the energies here.", "At a charge of +2, it has 6 O at 1.83 to 2.00 Å, where Y had 6 O at 2.20 to 2.37 Å. At a charge of +1, with one unpaired electron and 90% of the atoms' spin on one V, it has 6 O at 1.85 to 2.11 Å, where Y had 6 O at 2.20 to 2.37 Å. At a charge of 0, with two unpaired electrons and 98% of the atoms' spin on one V, it has 6 O at 2.00 to 2.16 Å, where Y had 6 O at 2.20 to 2.37 Å. At a charge of −1, with three unpaired electrons and 98% of the atoms' spin on one V, it has 6 O at 2.14 to 2.27 Å, where Y had 6 O at 2.20 to 2.37 Å.", "At a charge of +1 the defect can capture an electron from the conduction-band bottom, which frees 3.64 eV. The atoms then move, by 3.7 amu^½ Å in mass-weighted distance, and give 1.17 eV to phonons, so the emission peaks at 2.47 eV. Of that relaxation, 0.47 eV is the correction for the cell's size, mostly for the ions' polarisation beyond it. The motion and its forces are only those within the cell. By the forces that set off that motion, the phonons' mean energy is 94 meV, and so the Huang–Rhys factor is 12. That makes the band 0.78 eV wide at half its height in the cold, and 0.80 eV at 300 K. The two states' parabolas cross 1.3 eV up, which is the classical barrier to capture without light. Any error in HSE06's gap passes into these energies. Stiff modes rule the phonons' mean energy, and far softer ones the atoms' motion, so that Huang–Rhys factor can't be trusted. This isn't the light of a transition within V's own d or f shells, which wasn't calculated. The electron is taken from its band's edge, though by this method it first traps itself in this crystal, by 0.27 eV, which would lower the zero-phonon line by as much. In our tests in GaN, this method's emission peaks were 0.15 to 0.9 eV too low.", "O₂ is taken as no richer than at 1000 K and 1 bar, and all else is at 0 K. With the Fermi level less than 2.62 eV above the valence-band top, or less than 2.01 eV below the conduction-band bottom, its energy is below zero, so it would form until it had pushed the Fermi level back.", "Only the nearest neighbours are listed, so longer bonds may be left out. HSE06 often makes so wide a gap too narrow, by a few tenths of an eV or, in the widest, by over 2 eV, so levels may lie further from one edge or both than is given, and one just inside the true gap may be missed. The edges' error also passes into the formation energies of charged states, and of those with a shallow or localised carrier."]}, "run_times": {"this_property": ["Our DFT code, r²SCAN single point (56 atoms, 12 k-points): 16 s on 16 vCPUs (AMD EPYC).", "Our DFT code, HSE06 single point with band energies (56 atoms, 6 k-points, bands at 1 k-point): 6.7 min on 32 vCPUs (Intel Xeon).", "Our DFT code, r²SCAN single point with band energies (56 atoms, 3×3×3 k-mesh, bands at 4 k-points): 20 s on 16 vCPUs (AMD EPYC).", "Our DFT code, r²SCAN DFPT Γ-point phonons, permittivity and Born charges with their ground state (56 atoms, 12 k-points, further k-points of its own for the field's response): 5.5 min on 16 vCPUs (AMD EPYC).", "pydefect, finite-size charge corrections, 27 runs: 2 to 3 s each on 4 vCPUs, summing to 65 s.", "Our DFT code, r²SCAN single point, 6 runs (56 atoms, 1 k-point): from 18 s to 85 s (spin-polarised) on 4 vCPUs (Intel Xeon), summing to 5.4 min.", "Its runs, timed or not, include those on the perfect crystal, and any on an element, but not those behind its hull of competing phases."]}}